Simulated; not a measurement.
{"formula": "Lu2CI2", "space_group": "R-3m", "property": "effective masses", "method": {"name": "r²SCAN+rVV10 without spin–orbit coupling or phonons, as the bare bands' conductivity masses, averaged over each edge's carriers at 300 K", "program": "The DFT code and BoltzTraP2 26.3.1", "known_error": "In our tests against HSE06 with spin–orbit coupling, r²SCAN's mean masses were 8% off for the electrons of 12 semiconductors and 13% off for the holes of nine, which were mostly too light."}, "notes": ["A carrier's mass is the harmonic mean over directions.", "The distance to the next band is the least at one k-point, among the states within 0.1 eV of the edge.", "Spin–orbit coupling on its heavy atoms can change the masses markedly.", "Spin–orbit coupling splits a degenerate valence top, and can make the holes' density-of-states mass lighter.", "Coordinates of k are in the reciprocal axes of the conventional cell.", "The remaining notes are on the crystal's structure and ground state.", "With spin–orbit coupling a gap in r²SCAN+rVV10 is usually too narrow, so it needn't be nearer the real one than the gap without."], "caution": "The crystal's structure or ground state is in some doubt; see the notes after the results.", "structure": {"cell": {"a": 3.76, "c": 30.87}, "sites": [["Lu", "6c", 0, 0, 0.3739], ["C", "3a", 0, 0, 0], ["I", "6c", 0, 0, 0.2243]], "relaxed_in": "r²SCAN+rVV10", "starting_structure": "a calculated one, made by putting other elements into a structure from the Materials Project or the Crystallography Open Database and relaxing it with the learned potential PET-OMat"}, "values": {"electron_mass_mₑ": 0.48, "electron_masses_by_direction_mₑ": {"in the ab plane": 0.33, "along c": 5.0}, "electron_density_of_states_mass_mₑ": 1.9, "effective_density_of_conduction_states_at_300_K_per_cm3": 6.4e+19, "conduction_bottom_at": "zone-boundary point k = (0.5, 0, 0.5)", "distance_to_the_next_conduction_band_eV": 2.87, "hole_mass_mₑ": 0.59, "hole_masses_by_direction_mₑ": {"in the ab plane": 0.41, "along c": 3.5}, "hole_density_of_states_mass_mₑ": 1.3, "effective_density_of_valence_states_at_300_K_per_cm3": 3.6e+19, "valence_top_at": "Γ", "distance_to_the_next_valence_band_eV": 0.0}, "ground_state": {"method": "r²SCAN+rVV10", "program": "dft", "energy_above_hull_meV_per_atom": 0, "magnetic_order": "none"}, "notes_on_the_results": {"notes": ["Two bands meet at the valence top, to within 5 meV.", "The remaining notes are on the crystal's structure and ground state.", "At its size, the gap in r²SCAN+rVV10 is typically 20 to 40% too narrow, by our tests, and can be under half the real one."]}, "run_times": {"this_property": ["r²SCAN+rVV10 single point with band energies, 2 runs (5 atoms, 169 k-points): 16 s (bands at 49 k-points) and 32 s (bands at 184 k-points) on 4 vCPUs (Intel Xeon).", "r²SCAN+rVV10 single point with band energies, 4 runs (5 atoms, 169 k-points): from 11 s to 20 s (both of those: bands at 320 k-points) on 16 vCPUs (Intel Xeon), summing to 59 s.", "BoltzTraP2, band interpolation and Boltzmann transport (5 atoms, 3 bands, 693 irreducible k-points): 36 s on 4 vCPUs (AMD EPYC).", "Together these used 21 vCPU-minutes."]}}